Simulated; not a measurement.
{"formula": "BaSrNiF6", "space_group": "P-31c", "property": "effective masses", "method": {"name": "r²SCAN+U without spin–orbit coupling or phonons, as the bare bands' conductivity masses, averaged over each edge's carriers at 300 K", "program": "The DFT code and BoltzTraP2 26.3.1"}, "notes": ["A carrier's mass is the harmonic mean over directions.", "The distance to the next band is the least at one k-point, among the states within 0.1 eV of the edge.", "A density-of-states mass is that of one band with both spins which would hold as many carriers.", "The moments are held in their order, which a real crystal may have lost at 300 K. Another order, even of nearly the same energy, can halve or double a heavy mass.", "Values are capped at 50 mₑ. A heavier mass is only rough, and the interpolation's noise can make it far too light.", "These masses can depend strongly on the U, and with the same U two codes differed by a quarter in one of our tests. Real carriers in such a crystal may hop as small polarons, which are left out.", "Coordinates of k are in the reciprocal axes of the conventional cell.", "The remaining notes are on the crystal's structure and ground state.", "In our tests on five chlorides and bromides, the gap in r²SCAN with a U was up to 1.5 eV too narrow. We have tested no fluoride, whose gap may be several eV too narrow.", "r²SCAN+U can choose the wrong magnetic order, or give one to a crystal that really has none."], "caution": "Some of these results are doubtful; see the notes after them.", "values": {"electron_mass_mₑ": 30, "electron_masses_by_direction_mₑ": {"in the ab plane": 35, "along c": 24}, "electron_density_of_states_mass_mₑ": 20, "effective_density_of_conduction_states_at_300_K_per_cm3": 2.3e+21, "conduction_bottom_at": "near k = (0.21, 0.2, 0.36)", "distance_to_the_next_conduction_band_of_its_spin_eV": 0.0, "distance_to_the_conduction_bottom_of_the_other_spin_eV": 0.14, "hole_mass_mₑ": "over 50", "hole_density_of_states_mass_mₑ": 33, "effective_density_of_valence_states_at_300_K_per_cm3": 4.7e+21, "valence_top_at": "near k = (0.57, −0.29, 0.17)", "distance_to_the_next_valence_band_of_its_spin_eV": 0.0, "distance_to_the_valence_top_of_the_other_spin_eV": 0.12}, "structure": {"cell": {"a": 5.859, "c": 10.74}, "sites": [["Ba", "2b", 0, 0, 0], ["Sr", "2c", "1/3", "2/3", 0.25], ["Ni", "2d", "2/3", "1/3", 0.25], ["F", "12i", 0.0487, 0.3826, 0.643]], "relaxed_in": "r²SCAN+U (U = 2.4 eV on Ni)", "starting_structure": "a calculated one from the Alexandria database"}, "ground_state": {"method": "r²SCAN+U", "program": "dft", "energy_above_hull_meV_per_atom": 110, "magnetic_order": "ferromagnetic", "kind_of_order_is_decided_in_this_method": false}, "notes_on_the_results": {"notes": ["Holes, whose edge lies at a point near k = (0.57, −0.29, 0.17): 74 mₑ in all directions. Their density-of-states mass, that of one band with both spins which would hold as many carriers as all their valleys do, is 32.8 mₑ. Two bands of one spin meet at the edge, to within 5 meV. The other spin's edge lies about 0.12 eV lower.", "HSE06 puts the conduction bottom at Γ, so the electrons' masses may differ from these.", "A check of the slopes at some points suggests that the interpolation makes the electrons about 11% too heavy.", "A check of the slopes at some points suggests that the interpolation makes the holes about 10% too heavy.", "The remaining notes are on the crystal's structure and ground state.", "The magnetic order is undecided, since the lowest states are too close to rank with confidence."], "on_the_method": {"known_error": "We have no test on magnets or on bands as narrow as its electrons' and holes', whose masses depend strongly on the functional and the U, and whose real carriers often hop as small polarons."}}, "run_times": {"this_property": ["r²SCAN+U single point with band energies, 6 runs (18 atoms, 150 k-points, spin-polarised): from 13 s (bands at 6 k-points) to 70 s (bands at 320 k-points) on 16 vCPUs (AMD EPYC), summing to 3.6 min.", "BoltzTraP2, band interpolation and Boltzmann transport (18 atoms, 16 bands, 99 irreducible k-points): 5 s on 4 vCPUs (AMD EPYC).", "Together these used 58 vCPU-minutes."]}}